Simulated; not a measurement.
{"formula": "Hg3AsI3", "space_group": "Pm", "property": "refractive index and optical absorption", "method": {"name": "r²SCAN+rVV10 by independent particles, moved to HSE06's gap, without excitons, local fields, phonons or spin–orbit coupling", "program": "dft", "known_error": "In our tests on 54 crystals with direct gaps over 1.2 eV, it missed the refractive index measured below the gap by 3% on average, while Abbe numbers were about a quarter too high, and absorption near the edge was often only half the measured."}, "notes": ["If p, d or f levels of Hg and I form a band edge, spin–orbit coupling mixes them, which can shrink the spread between polarisations.", "The onsets share the error of HSE06's gap. In our tests on 150 semiconductors to which it gave 1 to 4 eV, HSE06 missed the measured gap by 0.3 eV on average, and was up to about 1 eV too narrow in ionic ones."], "caution": "Some of these results are doubtful; see the notes after them.", "values": {"refractive_index_at_long_wavelengths": 2.84, "electronic_permittivity": 8.06, "refractive_index_at_589_nm": 3.04, "refractive_index_at_589_nm_by_polarisation": {"along b": 2.98, "at 50° from c": 3.07, "at 39° from a": 3.13}, "birefringence_at_long_wavelengths": 0.299, "birefringence_at_589_nm": 0.155, "abbe_number": null, "onset_of_direct_absorption_at_1_per_μm_eV": 1.09, "onset_above_band_gap_eV": 0.03, "onset_of_direct_absorption_at_10_per_μm_eV": 1.91, "direct_absorption_at_589_nm_per_μm": 13, "efficiency_of_an_ideal_solar_cell_0.5_μm_thick_by_direct_absorption_percent": 30.8}, "structure": {"cell": {"a": 7.404, "b": 4.681, "c": 7.201, "beta": 78.21}, "sites": [["Hg", "1a", 0, 0, 0], ["Hg", "1a", 0.5301, 0, 0.888], ["Hg", "1b", 0.2335, 0.5, 0.5818], ["As", "1a", 0.263, 0, 0.7179], ["I", "1a", 0.6591, 0, 0.2326], ["I", "1b", 0.1949, 0.5, 0.1925], ["I", "1b", 0.7743, 0.5, 0.707]], "relaxed_in": "r²SCAN+rVV10", "starting_structure": "a calculated one, made by putting other elements into a structure from the Materials Project or the Crystallography Open Database and relaxing it with the learned potential PET-OMat"}, "ground_state": {"method": "r²SCAN+rVV10", "program": "dft", "energy_above_hull_meV_per_atom": 36, "magnetic_order": "none"}, "notes_on_the_results": {"notes": ["Every transition is moved up by 0.44 eV, which makes the least direct gap 1.06 eV, as in HSE06. That is also its band gap.", "The transition across r²SCAN+rVV10's least direct gap, at Γ, is allowed: its Kane energy 2|p|²/m is 4.81 eV, as a mean over polarisations.", "Some polarisation reaches 1 per μm at 1.06 eV, and at 1.43 eV all of them do, a spread of 0.38 eV. The first polarisation lies along b and the last at 28° from a, 90° apart.", "Up to 8 eV, the mean ε₂, smoothed by 0.1 eV, has peaks of 7.7 at 4.2 eV, 6.3 at 6.1 eV and 6.2 at 6.8 eV.", "Light of 589 nm lies above the direct gap, so the index there is the real part of a complex one, which we haven't tested and which can change fast with the wavelength. The mean index doesn't rise from 656 nm to 486, where it is 3.12 and 2.96, so it has no Abbe number.", "Sunlight (AM1.5G) offers 45.3 mA/cm² above the band gap of 1.06 eV, of which a film 500 nm thick on a mirror, with no reflection at its front, absorbs 43.7. With only the radiative loss of a perfect absorber with that gap, a film's efficiency would be 30.8%.", "Spin–orbit coupling, which is left out, narrows the least direct gap by 0.11 eV, and may move the onsets by as much.", "The remaining notes are on the crystal's structure and ground state.", "The crystal's relaxation moved far from the starting structure.", "At its size, the gap in r²SCAN+rVV10 is typically 20 to 40% too narrow, by our tests, and can be under half the real one."]}, "run_times": {"this_property": ["HSE06 single point with band energies (7 atoms, 64 k-points, bands at 1 k-point): 29 s on 16 vCPUs (Intel Xeon).", "r²SCAN+rVV10 single point with independent-particle optics (7 atoms, 128 k-points, 106 bands, k·p interpolation between the k-points): 51 s on 4 vCPUs (AMD EPYC).", "r²SCAN+rVV10 single point with independent-particle optics (7 atoms, 128 k-points, 1 k-point for the optics, 13 empty bands): 26 s on 4 vCPUs (AMD EPYC).", "Together these used 13 vCPU-minutes."]}}